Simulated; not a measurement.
{"formula": "LaCuO3", "space_group": "Pbcm", "property": "band gap", "method": {"name": "HSE06, without phonons or spin–orbit coupling, but for the values that name the coupling", "program": "dft", "known_error": "In our one test on a compound with trivalent Cu, Ag or Au, the mixed-valent AgO, HSE06's gap was a few tenths of an eV narrower than the measured one, though it often overstates other metals' gaps between d levels."}, "notes": ["If this gap lies between the filled and the empty d levels of Cu, HSE06 may overstate it, since in pyrite it sets such levels over 1 eV farther apart than GW does (Zhang and Jiang, 2021, Front. Chem. 9, 747972).", "HSE06's band edges were sought on its k-mesh, at points where the ground state's bands lie at or near their edges, and where its own levels pointed to a narrower gap. So a place that symmetry doesn't fix is usually taken from those bands, and is only rough.", "Coordinates of k are in the reciprocal axes of the conventional cell."], "values": {"band_gap_eV": 2.38, "gap_type": "indirect", "valence_top_at": "Γ", "conduction_bottom_at": "near k = (0, 0, 0.33)", "least_direct_gap_eV": 2.63, "least_direct_gap_at": "Γ", "band_gap_with_spin_orbit_eV": 2.37}, "structure": {"cell": {"a": 4.028, "b": 12.725, "c": 5.422}, "sites": [["La", "4d", 0.2406, 0.0858, 0.25], ["Cu", "4d", 0.4008, 0.826, 0.25], ["O", "4c", 0.3856, 0.25, 0], ["O", "8e", 0.2464, 0.5848, 0.5175]], "relaxed_in": "r²SCAN", "starting_structure": "a calculated one from the Alexandria database"}, "ground_state": {"method": "r²SCAN", "program": "dft", "energy_above_hull_meV_per_atom": 23, "band_gap_eV": 1.2, "magnetic_order": "none"}, "notes_on_the_results": {"notes": ["The gap with spin–orbit coupling is HSE06's, less the 0.01 eV that the coupling takes from the gap in r²SCAN on this structure.", "In hindsight, the test on AgO probably shows no error of HSE06's.", "The remaining notes are on the crystal's structure and ground state.", "The crystal lies 23 meV per atom above another structure of this formula, a measured one (COD 1551940) in space group R-3c."]}, "run_times": {"this_property": ["HSE06 single point with band energies (20 atoms, 64 k-points, bands at 3 k-points): 45 s on 16 vCPUs (AMD EPYC).", "r²SCAN+SOC single point with band energies (20 atoms, 40 k-points, with a search for the band edges over many further k-points): 21 s on 16 vCPUs (AMD EPYC).", "Together these used 18 vCPU-minutes.", "Of these, the runs added for a study of the band edges with spin–orbit coupling (methods run: r²SCAN+SOC) used 5.6 vCPU-minutes.", "A calculation may also rest on runs that weren't added for it."]}}